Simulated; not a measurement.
{"step": "H in the O vacancy + H on a nearby anion → the vacancy + H₂, in a cell of charge +2", "site": "a vacancy of O", "place": "4.7 Å into the bixbyite In₂O₃ from interface 1, bixbyite In₂O₃(001) under amorphous Al₂O₃", "stack": "amorphous Al₂O₃ on bixbyite In₂O₃(001)", "series": ["the reactions of one O vacancy (at O83, a vacancy of O) in a stack of amorphous Al₂O₃ on bixbyite In₂O₃(001), by the reagent", "the step H in the O vacancy + H on a nearby anion → the vacancy + H₂, in a cell of charge +2, at the O vacancy of bixbyite In₂O₃ in a stack of amorphous Al₂O₃ on bixbyite In₂O₃(001), by its depth at interface 1, bixbyite In₂O₃(001) under amorphous Al₂O₃"], "model": "The clean cell has 230 atoms and is 10.2 × 10.2 Å in the plane. It repeats 15 Å of bixbyite In₂O₃ and 12 Å of amorphous Al₂O₃, with no vacuum. The periodic stack has 15 Å of bixbyite In₂O₃(001), at its own lattice, and 12 Å of amorphous Al₂O₃, with two abrupt interfaces and no hydrogen. The glass was melted and quenched between the crystal's faces, with springs to keep the crystal whole, on the learned potential NEP89, and then annealed on the learned potential PET-MAD, while a restraint kept the layers from polarising along the normal. This one was chosen from 8 that r²SCAN relaxed, by their energies, gaps, built-in fields and odd coordinations. r²SCAN aged it by keeping whichever of 140 local disturbances lowered it, and relaxed its atoms and its period. It is one model of many possible local structures. The disorder of so small a cell leaves a built-in field of about 0.5 V/nm in the film, in HSE06, which shifts its levels with depth.", "method": "Plane-wave PAW DFT in our DFT code, with waves that fade out about a cutoff of 510 eV and end at 561, the one k-point (¼, ¼, ¼) and 0.01 eV of Gaussian smearing. A model of springs sketched routes for this step, with its possible partners and the sides from which they meet. A learned potential followed those, and proposed 4 routes. The meta-GGA r²SCAN took a single point at each one's top, and relaxed the ends of the lowest 2, with all atoms free in a fixed lattice. It ran a climbing-image nudged elastic band of five inner images on 1 of them. The screened hybrid HSE06 then relaxed that route's ends and band again. The values in the double range-separated hybrid HISS are single points on HSE06's structures. A charge's periodic images are removed by this study's own solution of Komsa and Pasquarello's model for layered dielectrics. A band edge is the bulk's in the same functional, lined up by the potential in its layer. Every functional's start, top and end were solved with a search for lower electronic states. This is one step at one site of one model, and another mechanism can be lower. The energies have no vibrations, tunnelling or temperature.", "known_errors": "Against 10 measured activation energies of H₂'s reaction with dangling bonds and of the H's loss, with zero-point terms, HSE06 was 0.35 eV off on average (16% of their size). That missed our marks, but beat predicting no change between like cases. The others' mean misses were: HISS 0.36 eV (17%), r²SCAN 0.39 eV (18%). At the Si and Ge of a channel, its barriers counted from H₂ in the gas were on average 0.33 eV too low (21%), and its energies to free an H atom 0.48 eV too high (18%). Some of the measured barriers count from H₂ dissolved in the oxide, which could move that first error by 0.1 eV (6%) either way. Those are all in Si, SiGe, SiC or SiO₂, and no other material's, passivant's or step's energy was checked. In 162 cases drawn at random, a wider search from another seed found a top over 0.1 eV lower in r²SCAN for 11, by up to 1.05 eV (65% of its barrier). In 124 cases, VASP's r²SCAN barrier on the same structures differed by 0.01 eV on average (0.9%).", "notes": ["In HSE06 and r²SCAN the end's H₂ is stretched, so it is bound to the site and not free.", "In r²SCAN the end lies under 0.03 eV below the top, and so is hardly a minimum.", "The two paths differ in whether In39–H231 and In44–O88 change, so some of the functionals' spread may come from that."], "conventions": "The reaction energy is the end's less the start's. Each is this route's own local minimum, with the reactants or the products side by side, and their lowest form can lie well under it. Atoms keep their numbers in the clean stack, but for added ones and the site's own H, which follow those, and z runs across the layers. Each near atom is given in one periodic image, so a bond may cross the cell's edge. An IAO charge is an atom's charge in our DFT code's intrinsic atomic orbitals. This thin cell's gap is wider than the bulk's, so it can hold a carrier on atoms that it would leave in a thick layer.", "bonds_in_HSE06": {"broken": ["In34–H231", "O88–H232"], "formed": ["H231–H232"]}, "barrier_eV": {"HSE06": 0.98, "HISS": 1.07, "r²SCAN": 0.85}, "reverse_barrier_eV": {"HSE06": 0.03, "HISS": 0.07, "r²SCAN": 0.02}, "reaction_energy_eV": {"HSE06": 0.95, "HISS": 1.0, "r²SCAN": 0.83}, "agreement_of_the_functionals": {"spread_of_the_barrier": "0.22 eV, or 22% of HSE06's barrier", "all_give_the_reaction_energy_one_sign": true}, "paths": {"HSE06": {"distance_along_it_angstrom": [0.0, 0.27, 0.56, 0.9, 1.24, 1.55, 1.94], "uncorrected_energy_eV": [0.0, 0.01, 0.05, 0.17, 0.6, 0.96, 0.92], "lengths_angstrom": {"In29–H231": [2.75, 2.7, 2.55, 2.4, 2.41, 2.44, 2.44], "In32–H231": [2.32, 2.33, 2.38, 2.54, 2.75, 2.82, 2.64], "In34–H231": [2.13, 2.16, 2.26, 2.42, 2.44, 2.43, 2.45], "In39–H231": [2.1, 2.1, 2.12, 2.13, 2.24, 2.31, 2.4], "O88–H232": [0.97, 0.97, 0.97, 0.98, 1.11, 1.48, 1.86], "H231–H232": [2.13, 1.99, 1.79, 1.51, 1.13, 0.86, 0.78]}}, "r²SCAN": {"distance_along_it_angstrom": [0.0, 0.3, 0.54, 0.96, 1.26, 1.55, 1.95], "uncorrected_energy_eV": [0.0, 0.01, 0.04, 0.21, 0.56, 0.84, 0.81], "lengths_angstrom": {"In29–H231": [2.75, 2.71, 2.58, 2.39, 2.41, 2.44, 2.42], "In32–H231": [2.33, 2.35, 2.4, 2.59, 2.76, 2.81, 2.63], "In34–H231": [2.1, 2.14, 2.22, 2.41, 2.43, 2.43, 2.45], "In39–H231": [2.1, 2.09, 2.12, 2.15, 2.24, 2.31, 2.41], "In44–O88": [2.79, 2.63, 2.57, 2.55, 2.52, 2.5, 2.47], "O88–H232": [0.97, 0.97, 0.97, 0.99, 1.13, 1.5, 1.88], "H231–H232": [2.13, 1.97, 1.81, 1.44, 1.12, 0.86, 0.78]}}}, "hydrogen's_vibrations_in_r²SCAN": {"moving_atoms_with_all_others_held": ["H231", "H232"], "harmonic_modes_per_cm": {"start": [618, 711, 825, 908, 1079, 3488], "top": [121, 388, 690, 1104, 1295, 2535], "end": [324, 416, 708, 788, 916, 3744]}, "note": "The top's unstable mode needs atoms that are held here, so it isn't among these, and the top's zero-point term keeps a mode too many.", "zero_point_energy_to_add_eV": {"barrier": {"H": -0.093, "D": -0.066}, "reverse_barrier": {"H": -0.047, "D": -0.033}, "reaction_energy": {"H": -0.045, "D": -0.032}}}, "rates": {"about": "Estimates as (kT/h) exp(−barrier/kT), with any zero-point term above, and with no entropy or tunnelling. They are for atoms that already lie as at that end, so the supply of a reactant isn't in them. A barrier under 0.15 eV has none, nor has a path with no top between its ends, or an end that is held or that lies over a dip. The isotope ratio is from the harmonic partition functions of the modes above. An error of 0.1 eV is a factor of 18 at 125 °C, and of 6 at 400 °C.", "forward at 125 °C": {"log10_per_second": {"HSE06": 1.7, "HISS": 0.6, "r²SCAN": 3.3}, "spread_in_decades": 2.7, "rate_over_that_with_D_for_every_moving_H": 1.7}, "forward at 400 °C": {"log10_per_second": {"HSE06": 6.5, "HISS": 5.8, "r²SCAN": 7.5}, "spread_in_decades": 1.7, "rate_over_that_with_D_for_every_moving_H": 1.3}}, "electrons_in_HSE06": {"gap of bixbyite In₂O₃, eV": 2.6, "start": {"iao_charges": {"H231": -0.25, "H232": 0.37, "In34": 1.18, "In39": 1.16, "In32": 1.2, "In29": 1.22, "O88": -0.74}}, "top": {"iao_charges": {"H231": -0.15, "H232": 0.19, "In34": 1.22, "In39": 1.21, "In32": 1.22, "In29": 1.21, "O88": -0.82}, "localised orbitals over the valence edge of bixbyite In₂O₃": [{"eV": 4.26, "spin": "both", "filling": 0.0, "largest_shares": {"In32": 0.07, "O68": 0.05, "H231": 0.04, "O66": 0.04}}]}, "end": {"iao_charges": {"H231": -0.05, "H232": 0.14, "In34": 1.21, "In39": 1.21, "In32": 1.21, "In29": 1.21, "O88": -0.83}, "localised orbitals over the valence edge of bixbyite In₂O₃": [{"eV": 4.24, "spin": "both", "filling": 0.0, "largest_shares": {"In32": 0.07, "H231": 0.05, "O68": 0.05, "O66": 0.04}}]}}, "ends_in_HSE06": {"start": [{"atom": "H231", "bonds_angstrom": {"In39": 2.099, "In34": 2.125}, "bond_angles_degrees": [140.3]}, {"atom": "H232", "bonds_angstrom": {"O88": 0.967}}, {"atom": "In34", "bonds_angstrom": {"O68": 2.094, "O88": 2.114, "H231": 2.125, "O104": 2.126, "O71": 2.202, "O97": 2.249}}, {"atom": "In39", "bonds_angstrom": {"H231": 2.099, "O66": 2.144, "O100": 2.149, "O102": 2.162, "O70": 2.171, "O87": 2.207}}, {"atom": "In32", "bonds_angstrom": {"O52": 2.066, "O49": 2.112, "O66": 2.158, "O68": 2.182, "O81": 2.228}}, {"atom": "In29", "bonds_angstrom": {"O55": 2.095, "O60": 2.106, "O65": 2.111, "O49": 2.154, "O70": 2.185}}, {"atom": "O88", "bonds_angstrom": {"H232": 0.967, "In34": 2.114, "In36": 2.267}, "bond_angles_degrees": [97.9, 102.0, 140.3]}], "end": [{"atom": "H231", "bonds_angstrom": {"H232": 0.777}}, {"atom": "H232", "bonds_angstrom": {"H231": 0.777}}, {"atom": "In34", "bonds_angstrom": {"O88": 2.072, "O104": 2.08, "O68": 2.098, "O71": 2.199, "O97": 2.226}}, {"atom": "In39", "bonds_angstrom": {"O66": 2.121, "O87": 2.124, "O102": 2.126, "O100": 2.139, "O70": 2.161}}, {"atom": "In32", "bonds_angstrom": {"O52": 2.04, "O49": 2.104, "O66": 2.142, "O68": 2.152, "O81": 2.208}}, {"atom": "In29", "bonds_angstrom": {"O60": 2.083, "O65": 2.088, "O55": 2.091, "O49": 2.155, "O70": 2.206}}, {"atom": "O88", "bonds_angstrom": {"In34": 2.072, "In36": 2.236, "In41": 2.266}, "bond_angles_degrees": [94.2, 94.7, 135.2]}]}, "near_atoms_in_HSE06_angstrom": {"start": {"H232": [0.39, -0.34, 0.75], "H231": [-1.09, 0.48, -0.55], "O88": [1.11, 0.3, 0.77], "In34": [0.13, 2.07, 0.16], "O102": [-0.98, -1.84, 1.52], "In39": [-2.42, -0.97, 0.17], "O65": [1.41, -1.98, -1.31], "In29": [-0.08, -1.12, -2.54], "In36": [2.79, -1.07, 0.11], "O70": [-1.36, -2.28, -1.2], "In44": [0.35, -1.2, 3.04], "In35": [0.24, -3.19, 0.14], "O99": [1.74, -2.37, 1.49], "O68": [-1.05, 3.06, -1.27], "O71": [1.75, 2.67, -1.21], "O97": [-1.41, 2.7, 1.67], "In32": [-2.42, 1.57, -2.09], "O100": [-3.39, 0.44, 1.47], "O49": [-1.32, 0.38, -3.44], "O66": [-3.67, 0.01, -1.28], "O55": [1.42, -0.05, -3.54], "In41": [2.66, 1.52, 2.34], "O104": [1.4, 3.11, 1.5], "O72": [3.72, 0.42, -1.22], "O227": [1.92, 0.08, 3.63], "O101": [3.98, 0.03, 1.47], "In37": [-2.37, 4.09, 0.19], "O87": [-3.8, -2.33, 1.24], "O81": [-3.79, 2.77, -0.81], "O60": [-0.93, -2.39, -3.99], "In42": [-2.3, -3.51, 2.27], "In45": [-0.12, 4.07, 2.77], "In33": [2.76, 4.09, 0.13], "O52": [-3.33, 2.67, -3.59]}, "top, those over 0.1 Å from the start": {"H232": [0.0, 0.0, 0.0], "H231": [-0.66, 0.07, -0.55], "O88": [1.12, 0.37, 0.9], "In34": [0.26, 2.17, 0.28], "O102": [-1.04, -1.95, 1.52], "In39": [-2.49, -1.11, 0.2], "In44": [0.42, -1.11, 2.85], "O68": [-1.01, 2.89, -1.21], "O104": [1.48, 3.25, 1.57]}, "end, those over 0.1 Å from the start": {"H232": [-0.19, -0.03, -0.2], "H231": [-0.74, 0.17, -0.71], "O88": [1.2, 0.41, 0.96], "In34": [0.28, 2.15, 0.3], "O102": [-1.04, -1.93, 1.5], "In39": [-2.53, -1.14, 0.2], "In29": [-0.05, -1.2, -2.61], "In36": [2.72, -0.99, 0.13], "In44": [0.44, -1.09, 2.83], "O68": [-1.0, 2.86, -1.2], "O104": [1.47, 3.28, 1.57]}}, "run_times": ["r²SCAN relaxation in our DFT code (230 atoms): 73 s on 16 vCPUs (AMD EPYC).", "r²SCAN single point with a search for lower states in our DFT code, 4 runs (230 to 231 atoms): 98 to 106 s each on 16 vCPUs (AMD EPYC).", "sketches of the reaction's routes from a model of springs: 5 s on 2 vCPUs (AMD EPYC).", "searches for saddles and their ends with a learned potential, and not DFT (231 atoms): 21 s on one shared H100.", "r²SCAN single point in our DFT code, 4 runs (231 atoms): 33 to 55 s each on 16 vCPUs (AMD EPYC, Intel Xeon).", "r²SCAN relaxation of a reaction's end in our DFT code, 4 runs (231 atoms): 59 to 102 s each on 16 vCPUs (AMD EPYC, Intel Xeon).", "r²SCAN elastic band in our DFT code (231 atoms): 457 s on 16 vCPUs (AMD EPYC).", "HSE06 relaxation in our DFT code (230 atoms): 186 s on 16 vCPUs (AMD EPYC).", "HSE06 single point with a search for lower states in our DFT code (230 atoms): 371 s on 32 vCPUs (AMD EPYC).", "HSE06 relaxation of a reaction's end in our DFT code, 2 runs (231 atoms): 12 to 22 s each on one H200.", "HSE06 elastic band in our DFT code (231 atoms): 62 s on one H200.", "HSE06 single point with a search for lower states in our DFT code, 3 runs (231 atoms): 27 to 37 s each on one H200.", "HISS single point with a search for lower states in our DFT code, 3 runs (231 atoms): 42 to 58 s each on one H200.", "HISS single point with a search for lower states in our DFT code (230 atoms): 462 s on 32 vCPUs (AMD EPYC).", "r²SCAN displacements of hydrogen in our DFT code, 3 runs (231 atoms): 197 to 289 s each on 16 vCPUs (AMD EPYC)."]}